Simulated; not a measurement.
{"material": "amorphous SiO₂/largely crystalline HfO₂ with an oxide layer of 50% Ba and 50% W", "family": "dipole layers between amorphous silica and largely crystalline hafnia", "design": {"dopant": "Ba", "codopant": "W", "share": 50}, "added_cations_1e14_per_cm2": {"Ba": 3.63, "W": 3.63}, "method": "Learned potentials made this structure. NEP89 quenched the two films, and PET-MAD relaxed them, and then, with every mass set to 25 u, melted the middle of the stack at 5000 K, held it at 3200 K for 4.5 ps, cooled it to 1400 K in 9 ps and then to 100 K, and relaxed it. r²SCAN at 500 eV (PAW, Γ point, dipole correction) then relaxed it for up to 12 steps, towards 0.12 eV/Å. Atoms tagged 0 stayed where the potentials put them, and those tagged 2 moved as one body. The undoped stacks' and crystalline oxides' values were calculated beforehand in the DFT code, with the same PAW files. A threshold shift is the vacuum step of a blank, which is the same stack with a layer of HfO₂, less this stack's.", "check_against_measurements": "This method missed its check: for six elements, differences between mean shifts were 0.32 V off, where 0.25 was allowed and predicting no change gives 0.44. That supports a large change's direction, and not its size. The other quantities are unchecked. No measured shift was compared for Ba. No measured shift was compared for W.", "limits": "There is no silicon channel, gate metal or fixed charge, and the layer was put at the interface by hand. The potentials have no explicit long-range electrostatics. PET-MAD's energies favour large dipoles more than r²SCAN's do, so it probably exaggerates differences between layers. The slab's free faces can set its gap. The melt's height is fixed by an assumed volume for each oxide, which the added thickness mostly repeats.", "note": "This is one small glass. Its step scatters from glass to glass by 0.6 to 1.2 V, depending on the layer, so only the mean of many is a prediction. A state's shares are as the DFT code divides it among the atoms, and another division would give other shares.", "zero_of_the_shifts": "The blank only adds HfO₂ to HfO₂, which should shift nothing, yet its vacuum step lies 0.26 ± 0.05 V from that of the stack with no layer, for an unknown cause. So the zero of these shifts is unsure by about that much, and those from the blank were mostly more negative than the measured ones.", "threshold_shift_of_all_cells_V": {"mean": -0.804, "standard_error": 0.086, "cells": 128, "mean_from_the_stack_with_no_layer": -0.54}, "r2SCAN": {"vacuum_step_hafnia_less_silica_eV": -1.23, "slab_gap_eV": 3.275, "highest_filled_state_shares": {"O": 0.95, "Si": 0.05, "Hf": 0.0, "W": 0.0, "Ba": 0.0}, "lowest_empty_state_shares": {"O": 0.41, "Si": 0.01, "Hf": 0.03, "W": 0.55, "Ba": 0.01}, "threshold_shift_V": -0.611, "largest_force_left_eV_per_angstrom": 0.106, "dopants": {"Ba": {"effective_coordination_number": 6.01, "oxygen_bond_angstrom": 2.709, "share_of_its_oxygens_on_Si": 0.2, "share_of_its_oxygens_on_Hf": 0.5}, "W": {"effective_coordination_number": 3.94, "oxygen_bond_angstrom": 1.792, "share_of_its_oxygens_on_Si": 0.19, "share_of_its_oxygens_on_Hf": 0.38}}, "Si_O_Si_bridges": 46, "oxygens_on_one_Si": 5, "O_O_bonds": 0}, "structure_from_the_learned_potentials": {"cell_angstrom": [10.5, 10.5, 30.0], "elements": "O Si O Si O O Si Si O Si O Si O O O O Si O O O O Si Si O O O Si O O O O O Si O O O O Si O O O O Si O O Si Si Si O O O Si O O Si O O O O O O Si Si O O O O O Si Si Si Si O Hf O O Hf O O O Hf Hf O O O Hf O Hf O Hf O O Hf O O O O Hf O O O O O Hf Hf O O Hf Hf O O Hf Hf O Hf O O Hf O O O O O O O O Hf O Hf O Hf O O O O O O Hf O O O Hf Hf Hf O O W W Ba O O Ba O O O O O W W O O O O Ba O O O Ba", "tags": "001110000111110001010111100110010101011101101011111100110110000000000011112222222112121111212222121111112121222222222121111222211122121211112111111111111111111111111111", "positions_angstrom": [[10.264, 2.8, 5.288], [2.263, 7.018, 6.832], [10.001, 6.601, 13.217], [6.189, 1.845, 11.353], [3.37, 4.052, 10.265], [3.798, 2.827, 8.077], [10.419, 5.594, 7.328], [8.931, 3.667, 5.796], [3.517, 6.931, 5.829], [10.125, 5.759, 11.795], [4.256, 8.896, 9.874], [3.242, 2.554, 9.568], [7.541, 6.689, 14.437], [6.04, 0.298, 10.792], [2.628, 7.058, 8.413], [5.298, 7.05, 7.653], [6.586, 6.3, 8.245], [5.395, 4.124, 14.545], [7.691, 7.498, 8.31], [9.348, 6.608, 10.6], [1.378, 5.684, 6.649], [0.997, 1.538, 11.323], [6.485, 4.401, 10.494], [9.368, 2.3, 9.76], [0.537, 0.064, 10.918], [4.754, 1.205, 6.136], [3.985, 2.627, 6.473], [5.804, 2.932, 10.163], [5.985, 4.78, 12.021], [5.816, 10.239, 8.106], [1.142, 0.468, 5.918], [3.512, 4.656, 12.743], [9.658, 3.0, 8.358], [9.358, 4.415, 12.145], [2.437, 2.69, 5.924], [9.339, 4.779, 15.124], [10.167, 6.987, 8.104], [9.072, 6.332, 14.526], [1.213, 5.432, 11.45], [5.124, 2.312, 12.548], [7.506, 3.908, 5.01], [1.627, 8.375, 10.338], [4.989, 10.36, 9.591], [3.308, 9.922, 7.228], [9.726, 7.154, 15.86], [5.055, 7.336, 6.066], [0.554, 9.471, 9.778], [9.114, 7.466, 9.22], [6.098, 5.749, 9.681], [7.683, 2.159, 11.865], [9.518, 8.963, 9.631], [2.816, 5.146, 11.334], [1.452, 8.335, 6.324], [1.031, 9.946, 8.324], [3.036, 7.766, 9.828], [1.722, 2.263, 10.066], [5.306, 8.948, 5.842], [3.48, 6.613, 10.917], [3.883, 1.04, 9.788], [5.923, 6.235, 5.2], [10.247, 4.506, 8.51], [1.723, 9.815, 6.903], [6.281, 4.722, 5.771], [6.855, 5.044, 7.261], [4.933, 3.802, 5.843], [8.547, 2.899, 7.179], [9.44, 5.187, 6.106], [0.447, 2.175, 7.773], [0.943, 2.064, 6.203], [4.836, 10.209, 6.8], [4.985, 3.914, 13.038], [8.967, 3.041, 11.231], [7.652, 8.812, 17.448], [0.585, 9.194, 19.673], [0.587, 6.327, 24.926], [0.582, 8.768, 24.988], [9.336, 2.381, 24.565], [2.332, 6.376, 22.968], [4.082, 6.326, 24.925], [2.333, 1.128, 22.984], [2.332, 7.622, 24.557], [4.02, 3.9, 19.397], [7.606, 2.495, 21.127], [9.333, 9.101, 23.175], [9.439, 2.132, 16.119], [5.835, 2.38, 24.565], [5.918, 10.382, 19.347], [5.851, 1.358, 20.814], [9.33, 5.252, 19.38], [2.37, 6.626, 20.823], [5.83, 6.38, 22.967], [0.572, 5.251, 21.305], [0.586, 4.963, 23.45], [2.333, 3.846, 23.168], [7.584, 8.769, 24.99], [0.584, 3.525, 24.984], [5.97, 2.679, 19.228], [9.333, 7.624, 24.558], [0.346, 9.41, 17.459], [4.092, 5.233, 21.305], [0.577, 7.738, 21.105], [7.439, 7.714, 20.822], [9.345, 2.76, 19.23], [9.335, 6.619, 20.813], [4.084, 10.215, 23.466], [9.313, 0.011, 19.391], [9.336, 6.376, 22.971], [0.589, 3.999, 19.662], [7.585, 10.216, 23.468], [5.835, 3.851, 23.171], [7.585, 1.083, 24.943], [2.334, 2.378, 24.566], [0.584, 10.215, 23.466], [9.337, 3.846, 23.166], [7.587, 4.963, 23.447], [0.587, 1.081, 24.942], [4.082, 8.767, 24.986], [9.347, 1.403, 20.866], [4.085, 1.081, 24.941], [5.855, 5.244, 19.296], [4.096, 2.458, 20.942], [4.133, 3.775, 17.48], [0.576, 10.48, 21.312], [5.835, 9.105, 23.178], [7.587, 3.526, 24.98], [5.834, 1.132, 22.984], [5.833, 7.623, 24.557], [9.14, 9.792, 15.354], [7.684, 9.285, 19.616], [7.604, 10.462, 21.321], [4.083, 4.962, 23.449], [2.333, 9.101, 23.175], [7.572, 5.211, 21.308], [9.334, 1.127, 22.985], [2.212, 2.714, 19.242], [7.582, 6.328, 24.921], [4.217, 7.761, 20.876], [2.318, 1.409, 20.867], [2.302, 8.066, 19.299], [4.057, 10.455, 21.251], [4.083, 3.524, 24.982], [7.601, 3.922, 19.653], [3.96, 9.294, 19.527], [5.776, 6.469, 20.876], [9.404, 8.008, 19.22], [0.471, 4.023, 17.441], [9.366, 8.763, 16.67], [5.53, 9.121, 16.851], [5.82, 2.243, 16.34], [5.041, 7.97, 15.609], [6.357, 10.36, 15.915], [5.602, 5.658, 16.62], [4.041, 9.988, 17.383], [1.772, 10.081, 14.679], [7.756, 4.073, 17.401], [8.02, 4.17, 10.252], [2.329, 5.238, 19.394], [3.022, 0.376, 13.782], [9.394, 3.767, 16.65], [2.198, 1.355, 12.452], [3.65, 1.472, 15.035], [2.25, 0.07, 19.33], [0.565, 2.536, 21.13], [1.781, 1.298, 16.975], [5.464, 8.044, 18.458], [4.193, 9.676, 13.219], [10.281, 2.274, 12.012], [5.702, 7.553, 12.886]]}, "structure_after_r2SCAN": {"cell_angstrom": [10.5, 10.5, 30.0], "elements": "O Si O Si O O Si Si O Si O Si O O O O Si O O O O Si Si O O O Si O O O O O Si O O O O Si O O O O Si O O Si Si Si O O O Si O O Si O O O O O O Si Si O O O O O Si Si Si Si O Hf O O Hf O O O Hf Hf O O O Hf O Hf O Hf O O Hf O O O O Hf O O O O O Hf Hf O O Hf Hf O O Hf Hf O Hf O O Hf O O O O O O O O Hf O Hf O Hf O O O O O O Hf O O O Hf Hf Hf O O W W Ba O O Ba O O O O O W W O O O O Ba O O O Ba", "tags": "001110000111110001010111100110010101011101101011111100110110000000000011112222222112121111212222121111112121222222222121111222211122121211112111111111111111111111111111", "positions_angstrom": [[10.264, 2.8, 5.288], [2.263, 7.018, 6.832], [10.049, 6.593, 13.169], [6.197, 1.834, 11.29], [3.382, 4.036, 10.245], [3.798, 2.827, 8.077], [10.419, 5.594, 7.328], [8.931, 3.667, 5.796], [3.517, 6.931, 5.829], [10.132, 5.751, 11.761], [4.262, 8.879, 9.86], [3.228, 2.544, 9.553], [7.575, 6.726, 14.328], [6.057, 0.284, 10.748], [2.628, 7.058, 8.413], [5.298, 7.05, 7.653], [6.586, 6.3, 8.245], [5.431, 4.043, 14.44], [7.691, 7.498, 8.31], [9.328, 6.602, 10.583], [1.378, 5.684, 6.649], [0.987, 1.564, 11.273], [6.485, 4.386, 10.451], [9.359, 2.295, 9.752], [0.54, 0.078, 10.905], [4.754, 1.205, 6.136], [3.985, 2.627, 6.473], [5.844, 2.91, 10.082], [5.95, 4.752, 11.957], [5.816, 10.239, 8.106], [1.142, 0.468, 5.918], [3.479, 4.606, 12.71], [9.658, 3.0, 8.358], [9.346, 4.419, 12.125], [2.437, 2.69, 5.924], [9.343, 4.832, 15.131], [10.167, 6.987, 8.104], [9.101, 6.338, 14.47], [1.207, 5.407, 11.384], [5.08, 2.288, 12.428], [7.506, 3.908, 5.01], [1.629, 8.38, 10.338], [4.98, 10.352, 9.577], [3.308, 9.922, 7.228], [9.766, 7.259, 15.723], [5.055, 7.336, 6.066], [0.554, 9.474, 9.779], [9.114, 7.47, 9.21], [6.103, 5.758, 9.678], [7.673, 2.156, 11.848], [9.519, 8.962, 9.635], [2.81, 5.129, 11.306], [1.452, 8.335, 6.324], [1.031, 9.946, 8.324], [3.031, 7.76, 9.827], [1.693, 2.278, 10.0], [5.306, 8.948, 5.842], [3.478, 6.599, 10.901], [3.869, 1.026, 9.777], [5.923, 6.235, 5.2], [10.247, 4.506, 8.51], [1.723, 9.815, 6.903], [6.281, 4.722, 5.771], [6.855, 5.044, 7.261], [4.933, 3.802, 5.843], [8.547, 2.899, 7.179], [9.44, 5.187, 6.106], [0.447, 2.175, 7.773], [0.943, 2.064, 6.203], [4.836, 10.209, 6.8], [4.956, 3.876, 12.957], [8.958, 3.041, 11.223], [7.729, 9.135, 17.049], [0.628, 9.346, 19.277], [0.62, 6.465, 24.559], [0.615, 8.907, 24.621], [9.369, 2.519, 24.198], [2.366, 6.514, 22.6], [4.115, 6.464, 24.558], [2.367, 1.267, 22.616], [2.366, 7.76, 24.19], [4.066, 4.011, 19.093], [7.683, 2.644, 20.743], [9.366, 9.239, 22.807], [9.427, 2.151, 15.945], [5.869, 2.519, 24.198], [5.952, 10.585, 18.986], [5.887, 1.494, 20.483], [9.373, 5.394, 19.006], [2.41, 6.785, 20.456], [5.863, 6.518, 22.6], [0.614, 5.413, 20.941], [0.619, 5.101, 23.082], [2.367, 3.985, 22.801], [7.618, 8.907, 24.622], [0.617, 3.663, 24.617], [5.968, 2.839, 18.947], [9.366, 7.763, 24.191], [0.395, 9.64, 17.098], [4.129, 5.388, 20.951], [0.612, 7.892, 20.713], [7.478, 7.866, 20.466], [9.36, 2.932, 18.707], [9.371, 6.776, 20.438], [4.117, 10.353, 23.098], [9.323, 0.171, 19.016], [9.37, 6.515, 22.604], [0.666, 4.166, 19.304], [7.618, 10.355, 23.101], [5.868, 3.989, 22.803], [7.618, 1.221, 24.575], [2.367, 2.516, 24.199], [0.617, 10.353, 23.099], [9.371, 3.985, 22.799], [7.62, 5.101, 23.08], [0.62, 1.22, 24.575], [4.115, 8.905, 24.619], [9.372, 1.528, 20.495], [4.118, 1.219, 24.574], [5.871, 5.393, 18.953], [4.124, 2.584, 20.647], [4.126, 3.778, 17.188], [0.613, 10.62, 20.932], [5.868, 9.243, 22.811], [7.62, 3.664, 24.613], [5.868, 1.271, 22.616], [5.866, 7.761, 24.19], [9.297, 9.835, 14.849], [7.692, 9.423, 19.235], [7.637, 10.6, 20.956], [4.117, 5.101, 23.082], [2.366, 9.24, 22.808], [7.606, 5.371, 20.944], [9.368, 1.266, 22.618], [2.266, 2.864, 18.964], [7.615, 6.466, 24.553], [4.264, 7.912, 20.487], [2.346, 1.532, 20.518], [2.352, 8.221, 18.926], [4.094, 10.584, 20.883], [4.116, 3.662, 24.615], [7.592, 4.096, 19.301], [4.017, 9.446, 19.145], [5.816, 6.633, 20.523], [9.422, 8.168, 18.852], [0.604, 4.058, 17.15], [9.441, 8.968, 16.289], [5.613, 9.201, 16.444], [5.936, 2.234, 16.196], [5.056, 8.004, 15.283], [6.349, 10.385, 15.378], [5.608, 5.713, 16.3], [4.142, 10.08, 17.02], [1.914, 10.084, 14.488], [7.673, 4.146, 17.151], [8.025, 4.173, 10.232], [2.375, 5.396, 19.037], [3.137, 0.397, 13.576], [9.407, 3.729, 16.623], [2.234, 1.43, 12.344], [3.797, 1.489, 14.812], [2.314, 0.224, 18.954], [0.545, 2.68, 20.734], [1.924, 1.564, 16.644], [5.654, 8.224, 18.134], [4.268, 9.697, 12.935], [10.281, 2.288, 11.991], [5.853, 7.649, 12.617]]}, "run_times": ["melt and quench of 2 cells with the learned potential PET-MAD, 64 runs (168 atoms): 2,217 to 6,016 s each on 4 vCPUs (AMD EPYC, Intel Xeon).", "r²SCAN relaxation, 128 runs (168 atoms): 144 to 1,282 s each on 16 vCPUs (AMD EPYC, Intel Xeon).", "HSE06 single point, 4 runs (168 atoms): 447 to 1,241 s each on 16 vCPUs (AMD EPYC, Intel Xeon)."]}